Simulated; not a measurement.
{"series": "Core levels after adsorption of the hydrogen halides on bare anatase TiO₂(101)", "what_changes": "the halogen", "about": "These values are gathered from the members' own records, and the series may have further members that aren't given here. A pair of members is compared in the methods that have both. The methods disagree on it if two put it in opposite orders, each by more than any stated margin, and it's otherwise too close to tell if one is within that margin. Signs are counted likewise. A percentage is null where the mean size is within the margin. Agreement between methods doesn't show that they're right.", "quantities": [{"quantity": "shift of the named atom's line from the free molecule's, in eV", "methods_and_checks": ["Plane-wave PAW DFT in VASP 6.6.1, as the difference of total energies with and without a core hole, corrected on a surface for the hole's periodic images. Each functional takes the same structure, which r²SCAN+rVV10 in our DFT code relaxed, mostly from a learned potential's proposal. Each element's binding energies are tied to one measured line, so the functionals' agreement on their size shows little, and it's their changes between members that test them. The runs have a frozen core, and on our test molecules r²SCAN's 2p shifts of Al, Si, P and S were on average 6 to 7% larger than all-electron PySCF's, by up to 0.6 eV, and some metals' were off by as large a share or more. A small shift whose initial- and final-state parts nearly cancel can be off by a larger one. A member with unlike atoms of an element gives the sort that its note names. Unless the quantity names an element, that atom can be of another element from one member to the next, as the one that binds comes first. Outside metals each face has its own zero, its vacuum level, so a change of binding energy between faces includes that of their potentials, and spectra wouldn't show it as it stands. Members can differ in their site and coverage, and their own records have the known errors."], "members": [{"member": "HF", "note": "1s of F in HF, bonded to H, and to Ti of the surface; counted from free HF's F bonded to H; its sort is unchecked against measurements", "r²SCAN": -1.77, "HSE06": -1.74, "PBEsol": -1.95}, {"member": "HCl", "note": "2p3/2 of Cl in HCl, bonded to H, and to Ti of the surface; counted from free HCl's Cl bonded to H; its sort is unchecked against measurements", "r²SCAN": -1.77, "HSE06": -1.7, "PBEsol": -1.87}, {"member": "HBr", "note": "3d5/2 of Br in HBr, bonded to H, and to Ti of the surface; counted from free HBr's Br bonded to H; its sort is unchecked against measurements", "r²SCAN": -0.58, "HSE06": -0.53, "PBEsol": -0.68}], "agreement": {"margin": 0.1, "all methods": {"on_each_member's_sign": {"agree": 3, "disagree": 0}, "on_each_pair's_order": {"agree": 2, "disagree": 0, "too_close_to_tell": 1}}, "HSE06 against r²SCAN": {"on_each_member's_sign": {"agree": 3, "disagree": 0}, "on_each_pair's_order": {"agree": 2, "disagree": 0, "too_close_to_tell": 1}, "mean_difference": 0.05, "mean_absolute_difference_as_percent_of_the_mean_size": 3.6, "mean_absolute_difference_in_changes_between_members_as_percent_of_their_mean_size": 3.4}, "PBEsol against r²SCAN": {"on_each_member's_sign": {"agree": 3, "disagree": 0}, "on_each_pair's_order": {"agree": 2, "disagree": 0, "too_close_to_tell": 1}, "mean_difference": -0.127, "mean_absolute_difference_as_percent_of_the_mean_size": 9.2, "mean_absolute_difference_in_changes_between_members_as_percent_of_their_mean_size": 6.7}}}, {"quantity": "shift from the substrate's own line, of a surface atom that the species has changed, in eV", "methods_and_checks": ["Plane-wave PAW DFT in VASP 6.6.1, as the difference of total energies with and without a core hole, corrected on a surface for the hole's periodic images. Each functional takes the same structure, which r²SCAN+rVV10 in our DFT code relaxed, mostly from a learned potential's proposal. Each element's binding energies are tied to one measured line, so the functionals' agreement on their size shows little, and it's their changes between members that test them. The runs have a frozen core, and on our test molecules r²SCAN's 2p shifts of Al, Si, P and S were on average 6 to 7% larger than all-electron PySCF's, by up to 0.6 eV, and some metals' were off by as large a share or more. A small shift whose initial- and final-state parts nearly cancel can be off by a larger one. A member with unlike atoms of an element gives the sort that its note names. Unless the quantity names an element, that atom can be of another element from one member to the next, as the one that binds comes first. Outside metals each face has its own zero, its vacuum level, so a change of binding energy between faces includes that of their potentials, and spectra wouldn't show it as it stands. Members can differ in their site and coverage, and their own records have the known errors."], "members": [{"member": "HF", "note": "2p3/2 of surface Ti bonded to 5 O, and to F of the species; its sort is unchecked against measurements", "r²SCAN": 0.03, "HSE06": -0.01, "PBEsol": 0.04}, {"member": "HCl", "note": "2p3/2 of surface Ti bonded to 5 O, and to Cl of the species; its sort is unchecked against measurements", "r²SCAN": -0.04, "HSE06": -0.09, "PBEsol": -0.03}, {"member": "HBr", "note": "2p3/2 of surface Ti bonded to 5 O, and to Br of the species; its sort is unchecked against measurements", "r²SCAN": -0.07, "HSE06": -0.13, "PBEsol": -0.07}], "agreement": {"margin": 0.1, "all methods": {"on_each_member's_sign": {"agree": 0, "disagree": 0, "too_close_to_tell": 3}, "on_each_pair's_order": {"agree": 0, "disagree": 0, "too_close_to_tell": 3}}, "HSE06 against r²SCAN": {"on_each_member's_sign": {"agree": 0, "disagree": 0, "too_close_to_tell": 3}, "on_each_pair's_order": {"agree": 0, "disagree": 0, "too_close_to_tell": 3}, "mean_difference": -0.05, "mean_absolute_difference_as_percent_of_the_mean_size": null, "mean_absolute_difference_in_changes_between_members_as_percent_of_their_mean_size": null}, "PBEsol against r²SCAN": {"on_each_member's_sign": {"agree": 0, "disagree": 0, "too_close_to_tell": 3}, "on_each_pair's_order": {"agree": 0, "disagree": 0, "too_close_to_tell": 3}, "mean_difference": 0.00667, "mean_absolute_difference_as_percent_of_the_mean_size": null, "mean_absolute_difference_in_changes_between_members_as_percent_of_their_mean_size": null}}}]}